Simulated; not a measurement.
{"property": "binding energies and charge levels of a defect pair", "host": "monoclinic HfO₂", "formula": "HfO2", "space_group": "P2_1/c", "defect": "Zr on a site of Hf next to an interstitial H", "symbol": "Zr_Hf–H_i", "method": "The defects' values and the gaps are calculated by DFT, and not measured. The main ones are the hybrid HSE06's, with PBE0's and r²SCAN's beside them where those were obtained. The program is the DFT code, a plane-wave PAW code, at 420 eV, with one mean-value k-point in each supercell. In every functional the cell is held at r²SCAN's lattice, and the host's sites and the distances between them are r²SCAN's. At each charge r²SCAN relaxed many starts in the small cell (sites, bonds made or broken, spins and random moves), and the best of those in the main cell. HSE06 then relaxed the best few at the charges that might be stable, with further starts where a carrier might settle on one atom. PBE0, whose gap is wider, relaxed HSE06's lowest states again. Charged cells have Kumagai and Oba's correction (Phys. Rev. B 89, 195205), by our own code, with the static permittivity. Band edges are the perfect crystal's in the same functional, a hybrid's from a coarse mesh plus r²SCAN's change to a fine one, and they aren't shifted to the measured gap. As a check of the size, r²SCAN's lowest structures were relaxed again in the large cell. There is no spin–orbit coupling, dispersion term or vibrational energy. Each run's spin is collinear and fixed. Open shells with no net spin were tried only on dangling bonds in a covalent crystal, or where some moments had turned over by themselves. Holes on separate anions were mostly tried only with parallel spins, so their net spin is undecided.", "known_error": "Against 60 measured levels of pairs, most of them in Si and none a deep one in an oxide, this method's HSE06 missed by 0.09 eV on average and by at most 0.42, so close levels or spins may be in the wrong order, and 14 of the 60 came out metastable or at or beyond a band's edge. Against 18 measured binding energies HSE06 missed by 0.21 eV on average and by at most 0.74, nearly always binding too strongly. Other functionals' values weren't checked against measurements. Levels in wide-gap oxides and nitrides are probably less sure, since they move with the share of exact exchange. The large cell moved about 95% of r²SCAN's levels and bindings by 0.09 eV or less, though it tends to move a layered host's further. Searching 61 defects again, with three times the random moves, found a lower state in HSE06 for 5 of them, by 0.2 to 0.5 eV, and at 7 of 183 stable charges.", "definitions": "The two parts are nearest neighbours of their kinds of site, and an interstitial lies beside its partner or on an atom beside it. A binding energy is the separate parts' energy less the pair's, so it's positive where they attract. At a fixed charge the parts share it in the cheapest way that their counted states allow, which may leave a hole (h⁺) or an electron (e⁻) to the crystal. At a given Fermi level each has its own stable charge, and electrons come and go at that level. A neutral defect is the lowest of its neutral state and its charged ones with their carriers given to the crystal, at the band's edge or self-trapped. Each charge has the lowest sites, shape and spin that were found for it, so a level may join states on unlike sites. Levels are thermodynamic. Stable charges, structures and unlabelled values are HSE06's. A level at or just beyond an edge is of a localised state, and may lie inside the real gap, above all where HSE06's is too narrow. Another functional's values are for the same charges, from its own valence band, and may lie outside its own gap. They're left out where no such state was obtained in it, or its lowest isn't counted. A state isn't counted if a carrier has over 30% of its weight spread on the far half of the atoms, so shallow, hydrogen-like levels are missing, and such a donor or acceptor shows as charged across the gap. Nor is one in which the host breaks down at an extreme charge, by joining its anions with more holes than the parts bring or by further atoms leaving their sites, though most that have a milder charge's shape do count, as do most pairs with v_O at +2. Such states weren't searched in full. A state's energy is its cell's less the perfect cell's, with its electrons exchanged at the valence band's top and no reservoir for its atoms. Its nearest atoms are in Å from its middle. An atom's moment is the spin in its share of the cell, which can be a neighbour's dangling bond's. A small v is a vacancy.", "band_gap_eV": {"HSE06": 5.69, "PBE0": 6.45, "r2SCAN": 4.59}, "binding_energies": {"at_fixed_charge": [{"reaction": "Zr_Hf(0) + H_i(+1) → Zr_Hf–H_i(+1)", "binding_eV": {"HSE06": 0.0, "PBE0": 0.0, "r2SCAN": 0.01, "r2SCAN_in_the_large_cell": 0.01}}, {"reaction": "Zr_Hf(0) + H_i(-1) → Zr_Hf–H_i(-1)", "binding_eV": {"HSE06": 0.07, "PBE0": 0.07, "r2SCAN": 0.08, "r2SCAN_in_the_large_cell": 0.09}}], "by_fermi_level_in_HSE06": [{"fermi_level": "the host's own trapped hole's", "reaction": "Zr_Hf(0) + H_i(+1) → Zr_Hf–H_i(+1)", "binding_eV": {"HSE06": 0.0}}, {"fermi_level": "mid-gap", "reaction": "Zr_Hf(0) + H_i(+1) → Zr_Hf–H_i(+1)", "binding_eV": {"HSE06": 0.0}}, {"fermi_level": "the conduction band's bottom", "reaction": "Zr_Hf(-1) + H_i(-1) → Zr_Hf–H_i(-1) + e⁻", "binding_eV": {"HSE06": -0.03}}], "between_neutral_defects_in_HSE06": {"binding_eV": {"HSE06": 0.3}, "with_their_carriers_in_the_crystal": []}}, "stable_charges_in_HSE06": [1, -1], "charge_transition_levels": [{"transition": "(+1/-1)", "above_valence_band_eV": {"HSE06": 4.02, "PBE0": 4.41, "r2SCAN": 3.21, "r2SCAN_in_the_large_cell": 3.2}, "below_conduction_band_in_HSE06_eV": 1.67}], "levels_of_metastable_charges_between": [{"transition": "(+1/0)", "above_valence_band_eV": {"HSE06": 5.15, "r2SCAN": 4.34}, "below_conduction_band_in_HSE06_eV": 0.54}, {"transition": "(0/-1)", "above_valence_band_eV": {"HSE06": 2.89, "r2SCAN": 2.07}, "below_conduction_band_in_HSE06_eV": 2.8}], "parts_alone": {"Zr_Hf": {"stable_charges_in_HSE06": [0, -1], "charge_transition_levels": [{"transition": "(0/-1)", "above_valence_band_eV": {"HSE06": 5.58, "PBE0": 5.99, "r2SCAN": 4.71}, "below_conduction_band_in_HSE06_eV": 0.11}]}, "H_i": {"stable_charges_in_HSE06": [1, -1], "charge_transition_levels": [{"transition": "(+1/-1)", "above_valence_band_eV": {"HSE06": 4.05, "PBE0": 4.44, "r2SCAN": 3.25, "r2SCAN_in_the_large_cell": 3.24}, "below_conduction_band_in_HSE06_eV": 1.63}], "levels_of_metastable_charges_between": [{"transition": "(+1/0)", "above_valence_band_eV": {"HSE06": 5.44, "r2SCAN": 4.51}, "below_conduction_band_in_HSE06_eV": 0.25}, {"transition": "(0/-1)", "above_valence_band_eV": {"HSE06": 2.67, "r2SCAN": 1.98}, "below_conduction_band_in_HSE06_eV": 3.02}]}}, "states": [{"method": "HSE06", "charge": 1, "stable_for_fermi_levels_eV": [0.0, 4.02], "net_spin_μB": 0, "structure": "One H lies between the sites, with 1 O at 0.97 Å. One Zr lies on a 7-fold site of Hf, with 7 O at 2.03 to 2.29 Å and 1 H at 2.61 Å. Those two atoms are 2.61 Å apart.", "energy_eV": {"HSE06": 11517.136}, "of_which_Kumagai_Oba_correction_eV": 0.035, "nearest_atoms": ["H 0.16 0.12 1.29", "Zr -0.16 -0.12 -1.29", "O 0.53 -0.66 0.83", "O 1.13 1.73 1.67", "O 1.01 -1.67 -1.88", "O 1.59 0.92 -0.92", "O -0.81 1.33 -2.65", "O -1.66 -1.29 -0.24", "O -1.28 -1.19 -2.87", "O -1.22 1.39 -0.02", "Hf 2.47 0.33 0.95", "O -1.65 1.30 2.58", "Hf -0.65 -2.41 1.43", "O 0.13 -1.68 3.29", "Hf -0.58 2.88 1.38", "O -2.17 -1.20 2.37", "Hf -1.03 -0.16 4.03"], "next_state_found": {"method": "HSE06", "higher_by_eV": {"HSE06": 0.06}, "net_spin_μB": 0, "structure": "One H lies between the sites, with 1 O at 0.97 Å. One Zr lies on a 7-fold site of Hf, with 7 O at 2.04 to 2.29 Å. Those two atoms are 2.77 Å apart."}}, {"method": "HSE06", "charge": 0, "stable_for_fermi_levels_eV": null, "net_spin_μB": 1, "structure": "One Zr lies on a 7-fold site of Hf, with 7 O at 2.13 to 2.25 Å and 1 H at 2.34 Å. One H lies between the sites, with 1 O at 0.98 Å. Those two atoms are 2.34 Å apart. Its largest moments, in μB, are 0.47 on Zr.", "energy_eV": {"HSE06": 11522.281}, "of_which_Kumagai_Oba_correction_eV": 0}, {"method": "HSE06", "charge": -1, "stable_for_fermi_levels_eV": [4.02, 5.69], "net_spin_μB": 0, "structure": "One H lies between the sites, with 1 Zr at 1.98 Å, 1 Hf at 2.00 Å and 4 O at 2.14 to 2.25 Å. One Zr lies on a 7-fold site of Hf, with 1 H at 1.98 Å and 7 O at 2.06 to 2.35 Å. Those two atoms are 1.98 Å apart.", "energy_eV": {"HSE06": 11525.17}, "of_which_Kumagai_Oba_correction_eV": 0.14, "nearest_atoms": ["H 0.01 0.96 0.24", "Zr -0.01 -0.96 -0.24", "Hf -0.47 1.06 2.19", "O 1.35 0.22 -1.25", "O 0.63 -0.61 1.73", "O 1.68 -2.18 0.00", "O -1.83 -0.04 0.71", "O -1.21 2.62 0.90", "O -1.15 -0.01 -1.94", "O -0.71 -2.53 -1.73", "O -1.16 -2.67 0.89", "Hf -2.22 1.48 -0.72", "O 1.68 2.98 -0.05", "O -0.67 2.61 -1.73", "O 1.26 2.12 2.53"], "next_state_found": {"method": "HSE06", "higher_by_eV": {"HSE06": 0.06}, "net_spin_μB": 0, "structure": "One Zr lies on a 7-fold site of Hf, with 7 O at 2.03 to 2.28 Å. One H lies between the sites, with 2 Hf at 1.99 Å and 4 O at 2.15 to 2.25 Å. Those two atoms are 3.06 Å apart."}}, {"method": "HSE06", "charge": -2, "stable_for_fermi_levels_eV": null, "net_spin_μB": 1, "structure": "One H lies between the sites, with 2 Hf at 1.98 to 1.99 Å and 4 O at 2.13 to 2.26 Å. One Zr lies on a 7-fold site of Hf, with 7 O at 2.10 to 2.33 Å. Those two atoms are 3.92 Å apart. Its largest moments, in μB, are 0.42 on Zr.", "energy_eV": {"HSE06": 11530.942}, "of_which_Kumagai_Oba_correction_eV": 0.436}, {"method": "HSE06", "charge": -3, "stable_for_fermi_levels_eV": null, "net_spin_μB": 0, "structure": "One Zr lies on a 7-fold site of Hf, with 7 O at 2.13 to 2.28 Å. One H lies between the sites, with 2 Hf at 1.96 to 2.00 Å and 4 O at 2.18 to 2.25 Å. Those two atoms are 3.08 Å apart.", "energy_eV": {"HSE06": 11536.91}, "of_which_Kumagai_Oba_correction_eV": 0.897}, {"method": "HSE06", "charge": -5, "stable_for_fermi_levels_eV": null, "net_spin_μB": 0, "structure": "One Zr lies on a 7-fold site of Hf, with 7 O at 2.14 to 2.35 Å. One H lies between the sites, with 2 Hf at 1.98 to 1.99 Å and 4 O at 2.15 to 2.25 Å. Those two atoms are 4.01 Å apart.", "energy_eV": {"HSE06": 11549.66}, "of_which_Kumagai_Oba_correction_eV": 2.393}], "search": {"charges_tried": [-5, -4, -3, -2, -1, 0, 1], "r2SCAN_relaxations_in_the_small_cell": 413, "r2SCAN_relaxations_in_the_main_cell": 49, "HSE06_relaxations": 27}, "host_crystal": {"lattice": "relaxed in r²SCAN", "primitive_cell_Å": ["5.1140 0.0000 -0.0063", "0.0000 5.1815 0.0000", "-0.8642 0.0000 5.2243"], "atoms_Å": ["Hf 0.8923 0.2168 1.5230", "Hf 3.3574 4.9648 3.6950", "Hf 3.7896 2.8075 1.0828", "Hf 0.4602 2.3740 4.1351", "O -0.1845 3.8465 2.7241", "O 4.4343 1.3350 2.4938", "O 4.0022 1.2557 5.1060", "O 0.2476 3.9258 0.1120", "O 1.6318 0.8613 3.4243", "O 2.6180 4.3202 1.7937", "O 2.1859 3.4521 4.4058", "O 2.0639 1.7294 0.8121"], "static_permittivity_in_r2SCAN_xx_yy_zz": [19.8, 18.3, 15.0], "supercells": {"small": {"atoms": 96, "nearest_image_Å": 10.6}, "main": {"atoms": 144, "nearest_image_Å": 12.4, "matrix": [[-1, 2, -1], [1, 2, 1], [2, -1, -1]], "k_point": [0.23, -0.23, -0.208]}, "large": {"atoms": 288, "nearest_image_Å": 15.9}}}, "notes_on_the_results": {"notes_with_values_in_HSE06_unless_they_name_another_method": ["In HSE06 the host traps a hole by itself, 0.10 eV from the band's edge, so a further one that a defect holds no more than 0.05 eV deeper isn't counted."]}, "run_times": ["search of many r²SCAN relaxations, four at a time, in the small cell, 10 runs (96 to 97 atoms): 1,734 to 3,396 s each on 16 vCPUs (AMD EPYC).", "r²SCAN relaxation, in the main cell, 50 runs: 79 to 495 s each on 8 vCPUs (AMD EPYC).", "HSE06 band edges, in the primitive cell (12 atoms): 17 s on 32 vCPUs (AMD EPYC).", "r²SCAN band edges, in the primitive cell, 2 runs (12 atoms): 8 to 42 s each on 32 vCPUs (AMD EPYC).", "HSE06 relaxation, in the main cell, 28 runs: 7 to 29 s each on one H100.", "r²SCAN relaxation, in the large cell: 94 s on 32 vCPUs (AMD EPYC).", "r²SCAN relaxation, in the large cell, 3 runs: 7 to 13 s each on one H100.", "PBE0 relaxation, in the main cell, 4 runs: 6 to 12 s each on one H100.", "PBE0 band edges, in the primitive cell (12 atoms): 15 s on 32 vCPUs (AMD EPYC)."]}